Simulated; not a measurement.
{"formula": "CdGa4Sb4Se", "space_group": "R3m", "property": "surface energy and band edges", "of": {"face": "(0 1 -1 20)", "terminations": ["CdGa4Sb4, with Se at 0.19 Å beneath it as cut", "Se, with CdGa4Sb4 at 0.19 Å beneath it as cut"]}, "method": {"name": "r²SCAN+rVV10 on a slab, with HSE06 for the band edges that are marked so", "program": "dft", "known_error": "In our tests on ten faces, ionisation energies were on average 0.4 eV off in HSE06 and 0.8 in r²SCAN, and up to 1.1 and 1.7 too low (MgO), and seven faces' affinities 0.3 and 0.4 eV off on average, and up to 0.9 and 1.2; the surface energy is untested."}, "notes": ["The cut breaks 5.3 Ga–Sb (2.63 to 2.65 Å), 0.8 Cd–Sb (2.77 Å), 0.8 Cd–Se (2.69 Å) and 0.8 Ga–Se (2.44 Å) bonds per nm², for the two new faces together.", "The slab's two sides differ, so its energy and stress are their means, and any pair of numbers is in the order of the terminations.", "The slab is bare and stoichiometric. A learned potential (PET-OMat) chose its cut and starting positions, from which r²SCAN+rVV10 relaxed it, with its middle held. A reconstruction may have been missed.", "The remaining notes are on the crystal's structure and ground state.", "The ground state's two gaps alone don't show whether spin–orbit coupling has inverted the bands.", "With spin–orbit coupling a gap in r²SCAN+rVV10 is usually too narrow, unless the bands are inverted, so it needn't be nearer the real one than the gap without."], "caution": "Some of these results are doubtful; see the notes after them.", "structure": {"cell": {"a": 4.312, "c": 53.007}, "sites": [["Cd", "3a", 0, 0, 0], ["Ga", "3a", 0, 0, 0.1981], ["Ga", "3a", 0, 0, 0.3986], ["Ga", "3a", 0, 0, 0.5979], ["Ga", "3a", 0, 0, 0.7982], ["Sb", "3a", 0, 0, 0.1481], ["Sb", "3a", 0, 0, 0.5479], ["Sb", "3a", 0, 0, 0.7481], ["Sb", "3a", 0, 0, 0.9478], ["Se", "3a", 0, 0, 0.3526]], "relaxed_in": "r²SCAN+rVV10", "starting_structure": "a calculated one, made by putting other elements into a structure from the Materials Project or the Crystallography Open Database and relaxing it with the learned potential PET-OMat", "slab": {"atoms": 80, "thickness_A": 17.3, "surface_cell": {"a": 4.31, "b": 30.53, "gamma": 90.0}}}, "values": {"mean_surface_energy_J_per_m2": 0.65, "ionisation_energy_eV": [4.73, 4.71], "electron_affinity_eV": [4.27, 4.26], "ionisation_energy_hse06_eV": [4.86, 4.84], "electron_affinity_hse06_eV": [4.06, 4.04], "mean_tensile_surface_stress_averaged_over_directions_N_per_m": 0.4, "outer_atoms_move_out_from_slab_middle_A": [{"Sb": 0.3, "Ga": -0.47, "Cd": -0.67}, {"Se": 0.2}]}, "ground_state": {"method": "r²SCAN+rVV10", "program": "dft", "energy_above_hull_meV_per_atom": 7, "magnetic_order": "none"}, "notes_on_the_results": {"notes": ["The values leave out spin–orbit coupling, which takes the crystal's gap from 0.46 to 0.25 eV, and can move both band edges. If it inverts the bands, the real face may have states that cross the gap.", "The remaining notes are on the crystal's structure and ground state.", "In r²SCAN+rVV10, a gap as narrow as this crystal's is often half the real one, or less."]}, "run_times": {"this_property": ["The learned potential PET-OMat, first guess at the structure, which DFT may not use (10 atoms): 9 s on 4 vCPUs (AMD EPYC).", "The learned potential PET-OMat, screening and relaxations of candidate slabs, 5 runs (at most 128 atoms): from 18 s (1 face) to 7.5 min (14 faces) on 16 vCPUs, summing to 12 min.", "r²SCAN+rVV10 relaxation in a fixed cell, 4 runs (6 k-points, cell with vacuum): from 47 s (50 atoms, 4 steps) to 2.5 min (80 atoms, 4 steps) on 16 vCPUs (AMD EPYC), summing to 6.5 min.", "r²SCAN+rVV10 single point, 9 runs: from 13 s (10 atoms, 98 k-points) to 3.0 min (10 atoms, 676 k-points) on 4 vCPUs, summing to 11 min.", "r²SCAN+rVV10 single point, 25 runs: from 19 s (20 atoms, 49 k-points, cell with vacuum) to 14 min (100 atoms, 28 k-points, cell with vacuum) on 16 vCPUs, summing to 1.7 h.", "r²SCAN+rVV10 single point (160 atoms, 14 k-points, cell with vacuum): 11 min on 32 vCPUs (AMD EPYC).", "r²SCAN+rVV10 single point with band energies, 2 runs (80 atoms, cell with vacuum): 4.6 min (7 k-points, bands at 15 k-points) and 6.6 min (8 k-points, bands at 17 k-points) on 16 vCPUs (AMD EPYC).", "r²SCAN+rVV10 single point with band energies, 2 runs (10 atoms, bands at 1 k-point): 10 s (64 k-points) and 17 s (100 k-points) on 4 vCPUs.", "HSE06 single point with band energies (10 atoms, 64 k-points, bands at 3 k-points): 59 s on 16 vCPUs (AMD EPYC).", "HSE06 single point (50 atoms, 3 k-points, cell with vacuum): 37 min on 16 vCPUs (AMD EPYC).", "HSE06 single point (50 atoms, 4 k-points, cell with vacuum): 50 min on 32 vCPUs (AMD EPYC).", "Together these used 79 vCPU-hours.", "These runs were for 10 cuts of its faces together."]}}